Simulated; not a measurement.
{"formula": "Mg2GaSbN4", "space_group": "Pmn2_1", "property": "point defect", "of": {"defect": "O on N's site", "site": ["N", "2a", 0, 0.3436, 0.1298]}, "method": {"name": "r²SCAN supercell at one k-point, searched from several starting structures in PBEsol, relaxed in VASP, given its energies by single points in our DFT code, corrected for its size, and set against HSE06's band edges", "program": "VASP 6.6.1 for the supercells' structures, with our DFT code for their energies, our DFT code for the band edges and the permittivity, and pydefect 0.10.1 for the correction", "known_error": "Twenty donors' levels were 0.15 eV from measured ones on average, but the seven deeper than 0.1 eV were 0.4 off and the worst 1.4; formation energies were 0.5 eV off for Schottky and Frenkel pairs, nearly all in halides, and a like calculation of neutral oxygen vacancies was 0.8 eV off. All those tests but the oxygen vacancies' had VASP's energies for the supercells, and not our DFT code's. The cells weren't relaxed again in our DFT code, which would usually change the energies only slightly."}, "notes": ["The remaining notes are on the crystal's structure and ground state.", "The gap in r²SCAN is typically 20 to 30% too narrow, by our tests."], "caution": "Some of these results are doubtful; see the notes after them.", "values": {"host_band_gap_eV": 2.64, "stable_charges": [1, 0], "further_charges_may_be_stable": true, "transition_levels": [{"charges": "+1/0", "above_valence_band_eV": null, "below_conduction_band_eV": null}], "formation_energy_with_fermi_level_at_valence_band_top_eV": {"+1": -0.31, "0": null, "-1": 5.0}, "formation_energy_with_fermi_level_in_mid_gap_eV": 1.01, "growth_for_these_energies": {"chemical_potentials_from_elements_at_0_K_eV": {"O": -4.45, "N": -0.07}, "in_equilibrium_with": ["elemental Sb", "solid Mg₂SbN₃ from the Materials Project", "solid Mg₃N₂ from the Materials Project", "solid MgO from the Materials Project"]}, "unpaired_electrons": {"+1": 0, "0": 1}}, "structure": {"cell": {"a": 6.55, "b": 5.872, "c": 5.34}, "sites": [["Mg", "4b", 0.2497, 0.1658, 0], ["Ga", "2a", 0, 0.3377, 0.4949], ["Sb", "2a", 0, 0.6579, 0.9945], ["N", "2a", 0, 0.3436, 0.1298], ["N", "2a", 0, 0.6499, 0.6212], ["N", "4b", 0.2482, 0.1757, 0.6063]], "relaxed_in": "r²SCAN", "starting_structure": "a calculated one from the Alexandria database"}, "ground_state": {"method": "r²SCAN", "program": "our DFT code", "energy_above_hull_meV_per_atom": null, "magnetic_order": "none"}, "notes_on_the_results": {"notes": ["Charges from +1 to −1 were calculated, in a supercell of 64 atoms whose images lie 10.3 Å apart. There, at one mean-value k-point, away from Γ, VASP relaxed 14 defect structures with PBEsol, and then, with r²SCAN, the best at each charge that the defect held. A relaxation stops, often at its first step in the second functional, once it is predicted to gain under 4 meV more in the first or 8 meV in the second, and that gain is counted. One that runs out of steps may have up to 50 meV left. The size correction (after Kumagai and Oba) uses a static permittivity of 7.9 to 9.8 by axis. Of three sites it is on the one that is lowest at a charge of +1, by 0.00 and 0.11 eV in PBEsol. Its other charges were started only there, and on another site its levels may differ.", "Aligned by the mean electrostatic potential, HSE06's valence-band top lies 0.58 eV below r²SCAN's, and its conduction-band bottom 0.20 eV above r²SCAN's, whose gap is 1.86 eV with the supercell's settings. These values leave out spin–orbit coupling, which hardly changes the ground state's gap. Unless it is said below, a deep level stays put while those edges move, so its depth changes by that edge's shift.", "The formation energies and levels are from single points in our DFT code with r²SCAN, at the same k-point, on the structures that VASP relaxed: the perfect cell's and the defect's at charges of +1, 0 and −1, and also as the trapped electron distorts it. The elements' energies are our DFT code's too, as the chemical potentials are. The structures, the spins, the orbitals that decide which states count and the relaxation that follows a capture are VASP's. So are r²SCAN's own gap and band edges above.", "It isn't known whether the defect can turn negative.", "At a charge of +1, it has 1 Sb at 2.04 Å, 1 Ga at 2.06 Å and 2 Mg at 2.08 Å, where N had 1 Ga at 1.95 Å, 1 Sb at 1.98 Å and 2 Mg at 2.06 Å. At a charge of 0 the defect has the localised electron. 28% of its orbital is on one Sb, with 20% on one O and 38% in all on three N nearby. The Sb's 3 bonds to N, of 1.98 Å, lengthen by 0.06 Å, and its bond to O, of 2.04 Å, lengthens by 0.32 Å.", "At a charge of −1 it or the atoms near it can rearrange, but the best such structure that was found misses being stable by 0.26 eV where it comes nearest: it has 1 Ga at 1.85 Å and 2 Mg at 1.92 Å, where N had 1 Ga at 1.95 Å, 1 Sb at 1.98 Å and 2 Mg at 2.06 Å (of which 1 Sb is now 2.91 Å away), and lies 1.0 Å off the site.", "By these energies the crystal can't form from N₂ at 1000 K and 1 bar (−1.03 eV for N), so the growth that needs the least of that gas is taken, whether or not it is the best.", "The following capture's numbers are only for information, and aren't settled, since the energy of one of its two charges isn't. At a charge of 0 the defect can capture a hole from the valence-band top, which frees 2.41 eV. The atoms then move, by 2.0 amu^½ Å in mass-weighted distance, and give 1.08 eV to phonons, so the emission peaks at 1.32 eV. Of that relaxation, 0.17 eV is the correction for the cell's size, mostly for the ions' polarisation beyond it. The motion and its forces are only those within the cell. By the forces that set off that motion, the phonons' mean energy is 53 meV, and so the Huang–Rhys factor is 20. That makes the band 0.57 eV wide at half its height in the cold, and 0.64 eV at 300 K. The two states' parabolas cross 0.41 eV up, which is the classical barrier to capture without light. Any error in HSE06's gap passes into these energies.", "At a charge of 0 the electron is loosely trapped. In our tests such ones came out up to 1.1 eV deeper than in HSE06, so that charge's energy and levels aren't settled.", "These numbers aren't settled, and are only for information. With the Fermi level at the valence-band top, the formation energy came out at 2.10 eV at a charge of 0. A localised carrier's energy is from an orbital of the distorted cell without it, and moves with its band edge from r²SCAN to HSE06. Counted from the valence-band top, the runs put the level (+1/0) at 2.40 eV.", "With the Fermi level less than 0.31 eV above the valence-band top its energy is below zero, so it would form until it had pushed the Fermi level back.", "Only the nearest neighbours are listed, so longer bonds may be left out. HSE06 often makes so wide a gap too narrow, by a few tenths of an eV or, in the widest, by over 2 eV, so levels may lie further from one edge or both than is given, and one just inside the true gap may be missed. The edges' error also passes into the formation energies of charged states, and of those with a shallow or localised carrier."]}, "run_times": {"this_property": ["Our DFT code, r²SCAN single point (16 atoms, 48 k-points): 5 s on 4 vCPUs (AMD EPYC 9R45).", "Our DFT code, HSE06 single point with band energies (16 atoms, 54 k-points, bands at 2 k-points): 60 s on 16 vCPUs (AMD EPYC).", "Our DFT code, r²SCAN single point with band energies (16 atoms, 108 k-points, bands at 4 k-points): 16 s on 4 vCPUs (AMD EPYC).", "Our DFT code, r²SCAN DFPT Γ-point phonons, permittivity and Born charges with their ground state (16 atoms, 72 k-points, 336-point k-mesh for the density and further k-points of its own for the field's response): 1.8 min on 16 vCPUs (AMD EPYC).", "pydefect, finite-size charge corrections, 18 runs: 2 to 4 s each on 4 vCPUs, summing to 39 s.", "Our DFT code, r²SCAN single point, 5 runs (64 atoms, 1 k-point): from 15 s to 32 s (spin-polarised) on 4 vCPUs (Intel Xeon), summing to 95 s.", "Our DFT code, r²SCAN single point with band energies (16 atoms, 108 k-points, bands at 14 k-points): 19 s on 4 vCPUs (Intel Xeon).", "Its runs, timed or not, include those on the perfect crystal, and any on an element, but not those behind its hull of competing phases."]}}